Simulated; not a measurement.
{"formula": "Sr2CuZn", "space_group": "R3m", "property": "Bader charges", "method": {"name": "r²SCAN+rVV10, with Bader's analysis of the density", "program": "our DFT code", "known_error": "In our tests on over 100 crystals, our DFT code's and VASP's mean charges of an element differed by 0.01 e in the median, and by about 0.3 e at most, in perchlorates, where our DFT code's match a calculation with all the electrons."}, "notes": ["A Bader charge is not an oxidation state: in a salt it's usually smaller, and in an alloy it also counts how the atoms share the space.", "Our own script averages the atoms' charges, and gives any maximum of the density on a bond between two like atoms of a non-metal or metalloid to those atoms.", "Electrons between the atoms, as in an electride, count as an atom's unless the density has a maximum there."], "caution": "The crystal's structure or ground state is in some doubt; see the notes after the results.", "values": {"mean_charges_e": {"Sr": 0.93, "Cu": -1.01, "Zn": -0.84}, "mean_basin_volumes_Å3": {"Sr": 35.0, "Cu": 28.4, "Zn": 30.1}}, "structure": {"cell": {"a": 4.342, "c": 23.617}, "sites": [["Sr", "3a", 0, 0, 0], ["Sr", "3a", 0, 0, 0.1751], ["Cu", "3a", 0, 0, 0.4202], ["Zn", "3a", 0, 0, 0.7541]], "relaxed_in": "r²SCAN+rVV10", "starting_structure": "a calculated one from the Alexandria database"}, "ground_state": {"method": "r²SCAN+rVV10", "program": "our DFT code", "energy_above_hull_meV_per_atom": 0, "magnetic_order": "none"}, "notes_on_the_results": {"notes": ["The remaining notes are on the crystal's structure and ground state.", "No moments are counted, by the atomic spheres and the net moment, but the run that gives the ground state's energy is spin-polarised, which the real crystal may not be. Its spin density's absolute value adds up to 0.15 μB per atom. Other results here may be for a state without spin."]}, "run_times": {"this_property": ["Our DFT code, r²SCAN+rVV10 single point with Bader charges (4 atoms, 2,025 k-points, spin-polarised): 84 s on 16 vCPUs (AMD EPYC)."]}}